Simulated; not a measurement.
{"formula": "V5Si3", "space_group": "P6_3/mcm", "property": "phonon-limited electrical resistivity", "method": {"name": "An attempt at harmonic phonons and their coupling to each spin's electrons by linear response in PBEsol, without spin–orbit coupling", "program": "dft", "known_error": "It leaves out magnons and disorder of the spins, and in our tests it gave 0.24 to 0.79 times the measured resistivities of seven magnets that are ordered at 300 K, and Fe's current a polarisation of 21%, against 77% measured in a film (arXiv:2412.20531)."}, "notes": ["It's in PBEsol since the DFT code's linear response in r²SCAN doesn't take magnets.", "The remaining notes are on the crystal's structure and ground state.", "A real form can lie above another if it is made at high pressure or temperature. DFT can also misrank two forms, as r²SCAN puts rutile above anatase, and hcp Co above bcc.", "r²SCAN can give a metal moments that are too large, or that the real one lacks, and can choose the wrong order."], "caution": "The crystal's structure or ground state is in some doubt; see the notes after the results.", "structure": {"cell": {"a": 7.106, "c": 4.802}, "sites": [["V", "4d", "1/3", "2/3", 0], ["V", "6g", 0.2463, 0, 0.25], ["Si", "6g", 0.6047, 0, 0.25]], "relaxed_in": "r²SCAN", "starting_structure": "a calculated one from the Materials Project"}, "values": {"resistivity_300K_microohm_cm": null}, "ground_state": {"method": "r²SCAN", "program": "dft", "energy_above_hull_meV_per_atom": 45, "magnetic_order": "ferrimagnetic", "kind_of_order_is_decided_in_this_method": false}, "notes_on_the_results": {"notes": ["No value is given. PBEsol loses its moments, so the response would be of another state than the ground state's. Either state may be the real one.", "The remaining notes are on the crystal's structure and ground state.", "The crystal lies 45 meV per atom above another structure of this formula, a measured one (COD 1539602) in space group I4/mcm.", "The magnetic order is undecided, since the lowest states are too close to rank with confidence."]}, "run_times": {"this_property": ["PBEsol single point, 3 runs (16 atoms): from 14 s (80 k-points, spin-polarised) to 36 s (539 k-points, spin-polarised) on 4 vCPUs (AMD EPYC), summing to 66 s.", "PBEsol relaxation (16 atoms, 216 k-points, spin-polarised, 6 steps): 15 s on 16 vCPUs (AMD EPYC).", "Together these used 8.4 vCPU-minutes."]}}